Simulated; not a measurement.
{"formula": "La6As2Te3S", "space_group": "C2/m", "property": "relaxed structure and formation energy", "method": {"name": "r²SCAN+rVV10", "program": "dft"}, "notes": ["A learned potential took the relaxation's first steps, and DFT finished it. No distortion of lower symmetry was looked for, except any that an order of spins or orbitals brings, so the crystal may be unstable against one.", "The values with spin–orbit coupling rest on a further run, with no atom moved. All the others leave it out.", "The hull is built from a list of measured and predicted phases of these elements, in the same method. Most of those were relaxed by a learned potential and then loosely by DFT, which in a few left the potential's cell as it was.", "The states at the Fermi level are averaged over about 0.1 eV.", "A label such as La1 counts that element's sites, in the structure's order.", "The formation energy is relative to double hcp La, grey As, trigonal Te and orthorhombic S₈.", "Our list of phases has no other structure of this formula, so none was compared."], "values": {"formation_energy_eV_per_atom": -1.983, "energy_above_hull_meV_per_atom": 6, "cohesive_energy_eV_per_atom": 5.49, "band_gap_eV": 0.0, "states_at_fermi_level_per_eV_per_atom": 0.39, "unenhanced_sommerfeld_coefficient_mJ_per_K2_per_mol_of_atoms": 0.92, "density_g_per_cm3": 6.28, "volume_Å3_per_atom": 30.78, "magnetic_order": "none", "formation_energy_with_spin_orbit_eV_per_atom": -1.981, "band_gap_with_spin_orbit_eV": 0.0, "states_at_fermi_level_with_spin_orbit_per_eV_per_atom": 0.39, "dimensions_of_bonding": 3, "is_polar": false, "nearest_neighbours_Å": {"La–S": 2.96, "La–As": 3.02, "La–Te": 3.25}, "neighbours": {"La1": "1 S at 2.96 Å, 2 As at 3.02 Å and 3 Te (2 at 3.26 and 1 at 3.29 Å) [LaSAs₂Te₃ octahedron, angles 83 to 94°]", "La2": "3 As (2 at 3.03 and 1 at 3.04 Å) and 3 Te (1 at 3.25 and 2 at 3.26 Å) [LaAs₃Te₃ octahedron, angles 85 to 93°]", "La3": "2 S at 2.98 Å, 1 As at 3.03 Å, 3 Te (1 at 3.28 and 2 at 3.30 Å) and 3 La (1 at 4.03 and 2 at 4.10 Å) [LaS₂AsTe₃ octahedron, angles 83 to 95°]", "As": "6 La (2 at 3.02, 3 at 3.03 and 1 at 3.04 Å)", "Te1 and Te2": "6 La at 3.25 to 3.30 Å", "S": "6 La (2 at 2.96 and 4 at 2.98 Å)"}, "lowest_mixture_of_other_formulas": [{"formula": "La3AsTe2", "space_group": "C2/m", "share_of_atoms": 0.5, "formation_energy_eV_per_atom": -1.887, "structure_is_from": "Alexandria"}, {"formula": "La2AsTe", "space_group": "R-3m", "share_of_atoms": 0.333, "formation_energy_eV_per_atom": -1.906, "structure_is_from": "Alexandria"}, {"formula": "LaS", "space_group": "Fm-3m", "share_of_atoms": 0.167, "formation_energy_eV_per_atom": -2.466, "structure_is_from": "the Materials Project"}], "energy_above_that_mixture_meV_per_atom": 6}, "structure": {"cell": {"a": 19.459, "b": 4.392, "c": 8.95, "beta": 105.01}, "sites": [["La", "4i", 0.1573, 0, 0.5957], ["La", "4i", 0.1723, 0, 0.068], ["La", "4i", 0.4947, 0, 0.2724], ["As", "4i", 0.3339, 0, 0.1678], ["Te", "2a", 0, 0, 0], ["Te", "4i", 0.3319, 0, 0.6659], ["S", "2c", 0, 0, 0.5]], "relaxed_in": "r²SCAN+rVV10", "before_relaxation": {"source": "a calculated one from the Alexandria database", "space_group": "C2/m", "cell": {"a": 19.531, "b": 4.4, "c": 8.989, "beta": 105.15}, "sites": [["La", "4i", 0.1572, 0, 0.5955], ["La", "4i", 0.1725, 0, 0.0683], ["La", "4i", 0.4949, 0, 0.2728], ["As", "4i", 0.3341, 0, 0.1678], ["Te", "2a", 0, 0, 0], ["Te", "4i", 0.3318, 0, 0.6657], ["S", "2c", 0, 0, 0.5]]}}, "notes_on_the_results": {"notes": ["Through its 2 As, 3 Te and 1 S, La1 shares edges with 12 La, and corners with 6 La (La–S/As/Te–La 178 to 180°). Through its 3 As and 3 Te, La2 shares edges with 12 La, and corners with 6 La (La–As/Te–La 178 to 180°). Through its 1 As, 3 Te and 2 S, La3 shares edges with 12 La, and corners with 6 La (La–S/As/Te–La 179 to 180°).", "The relaxed crystal is itself among the listed phases, one from Alexandria.", "No lower state came from starting with parallel spins."], "on_the_method": {"known_error": "On compounds with a large volume per atom in our tests, it missed measured formation enthalpies by 0.06 eV per atom and volumes by 1.7% on average. Its competing phases and elements may have used any of our builds. Put on one zero, their energies agreed within 0.13 meV per atom in nine of ten, but about one magnetic run in fifty ended in another state."}}, "run_times": {"relaxation_and_ground_state": ["The learned potential PET-MAD, first guess at the structure, which DFT may not use (12 atoms): 14 s on 4 vCPUs (AMD EPYC).", "r²SCAN+rVV10 single point (12 atoms, 24 k-points, spin-polarised): 29 s on 4 vCPUs (AMD EPYC).", "r²SCAN+rVV10 single point, 4 runs (12 atoms): from 7 s (96 k-points, light settings) to 18 s (288 k-points) on 16 vCPUs (AMD EPYC), summing to 55 s.", "r²SCAN+rVV10 relaxation (12 atoms, 120 k-points, 4 steps): 15 s on 16 vCPUs (AMD EPYC).", "r²SCAN+rVV10 single point with band energies (12 atoms, 135 k-points, bands at 196 k-points): 20 s on 16 vCPUs (AMD EPYC).", "r²SCAN+rVV10 single point with density of states (12 atoms, 80 k-points, 640-point k-mesh for the density of states): 24 s on 16 vCPUs (AMD EPYC).", "r²SCAN+rVV10+SOC single point with density of states (12 atoms, 80 k-points, 640-point k-mesh for the density of states): 2.0 min on 16 vCPUs (AMD EPYC).", "Together these used 65 vCPU-minutes."]}}